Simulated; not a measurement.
{"formula": "Ba2Mg(BO3)2", "space_group": "R-3m", "property": "point defect", "of": {"defect": "O vacancy"}, "method": {"name": "DD-RSH-CAM supercell at one k-point, with the atoms held where r²SCAN left them after a search in PBEsol, and corrected for its size", "program": "VASP 6.6.1, with our DFT code for the band gap and the permittivities, and pydefect 0.10.1 for the correction", "known_error": "Seven anion vacancies' levels were 0.2 eV from measured ones on average."}, "notes": ["Charges from +2 to −2 were calculated, in a supercell of 66 atoms whose images lie 9.9 Å apart. There, at one mean-value k-point, away from Γ, VASP relaxed nine defect structures with PBEsol, and then, with r²SCAN, the best at each charge that the defect held. A relaxation stops, often at its first step in the second functional, once it is predicted to gain under 4 meV more in the first or 8 meV in the second, and that gain is counted. One that runs out of steps may have up to 50 meV left. The size correction (after Kumagai and Oba) uses a static permittivity of 10.7 to 12.5 by axis.", "The remaining notes are on the crystal's structure and ground state.", "The gap in r²SCAN is typically 20 to 30% too narrow, by our tests."], "caution": "Some of these results are doubtful; see the notes after them.", "structure": {"cell": {"a": 5.352, "c": 16.563}, "sites": [["Ba", "6c", 0, 0, 0.2238], ["Mg", "3a", 0, 0, 0], ["B", "6c", 0, 0, 0.4101], ["O", "18h", 0.1495, 0.8505, 0.5908]], "relaxed_in": "r²SCAN", "starting_structure": "a measured one from the Crystallography Open Database"}, "values": {"host_band_gap_eV": 8.47, "stable_charges": [2, 1, 0, -1, -2], "transition_levels": [{"charges": "+2/+1", "above_valence_band_eV": 4.03, "below_conduction_band_eV": 4.44}, {"charges": "+1/0", "above_valence_band_eV": 4.64, "below_conduction_band_eV": 3.82}, {"charges": "0/-1", "above_valence_band_eV": 6.55, "below_conduction_band_eV": 1.92}, {"charges": "-1/-2", "above_valence_band_eV": 6.77, "below_conduction_band_eV": 1.7}]}, "ground_state": {"method": "r²SCAN", "program": "our DFT code", "energy_above_hull_meV_per_atom": 0, "magnetic_order": "none"}, "notes_on_the_results": {"notes": ["VASP then ran DD-RSH-CAM on five of the defect's structures and on the perfect cell, with the atoms held. Those are the states that were stable in r²SCAN or might become so, and the hybrid hasn't tested any other charge. The valence-band top is the perfect cell's highest level, moved by r²SCAN's step from its k-point to the true top, and the gap of 8.5 eV is DD-RSH-CAM's by our DFT code. DD-RSH-CAM's share of exact exchange falls from 100% at short range to 30% at long range, which is the inverse of the crystal's electronic permittivity, and is half way between at 0.3 Å.", "As the Fermi level rises through the gap, the defect's charge goes from +2 to +1, then 0, then −1, then −2. (+2/+1) lies 4.03 eV above the valence-band top and 4.44 eV below the conduction-band bottom. (+1/0) lies 4.64 eV above the valence-band top and 3.82 eV below the conduction-band bottom. (0/−1) lies 6.55 eV above the valence-band top and 1.92 eV below the conduction-band bottom. (−1/−2) lies 6.77 eV above the valence-band top and 1.70 eV below the conduction-band bottom.", "Counting from the valence-band top, the study from r²SCAN's energies, in HSE06's gap of 6.6 eV, has (+2/+1) at 2.59 eV; (+1/0) at 3.29 eV; (0/−1) at 5.18 eV; (−1/−2) at 5.41 eV. That puts (+2/+1) 4.02 eV, (+1/0) 3.31 eV, (0/−1) 1.42 eV and (−1/−2) 1.20 eV below HSE06's conduction-band bottom.", "At a charge of +2, its nearest B (at first 1.39 Å away) moves about 0.5 Å outwards. At a charge of +1, with one unpaired electron and 63% of the atoms' spin on one B and one O, its nearest B (at first 1.39 Å away) moves about 0.15 Å outwards. At a charge of 0, its nearest B (at first 1.39 Å away) moves about 0.05 Å inwards. At a charge of −1, with one unpaired electron, its nearest B (at first 1.39 Å away) moves about 0.35 Å outwards. At a charge of −2, its nearest B (at first 1.39 Å away) moves about 0.25 Å outwards.", "At a charge of −1, DD-RSH-CAM leaves a force of 0.8 eV/Å, net of any in the perfect cell, on an atom, so that state might gain up to some tenths of an eV by relaxing.", "The charge −1 is stable by only 0.11 eV, which is within this method's error, so it may not be stable at all. In our tests on nine oxides of Zn, Cd or main-group metals, DD-RSH-CAM's gap was always wider than the measured one, by 0.7 eV on average. So this gap may be too wide, and levels may lie nearer one edge or both than is given."]}, "run_times": {"this_property": ["Our DFT code, r²SCAN DFPT permittivity and Born charges with their ground state (11 atoms, 108 k-points, further k-points of its own for the field's response): 8 s on 16 vCPUs (AMD EPYC).", "Our DFT code, RPA@r²SCAN dielectric matrix at one q-point with its ground state (11 atoms, 4 k-points, 1,229 empty bands, 150 eV screening cutoff): 7 s on 16 vCPUs (AMD EPYC).", "Our DFT code, DD-RSH-CAM single point (11 atoms, 50 k-points): 16 s on 16 vCPUs (AMD EPYC).", "Our DFT code, DD-RSH-CAM's screened stand-in single point with band energies (11 atoms, 50 k-points, bands at 1 k-point): 18 s on 16 vCPUs (AMD EPYC).", "Our DFT code, r²SCAN single point (11 atoms, 108 k-points): 3 s on 4 vCPUs (AMD EPYC 9R45).", "Our DFT code, HSE06 single point with band energies (11 atoms, 50 k-points, bands at 1 k-point): 16 s on 16 vCPUs (AMD EPYC).", "Our DFT code, r²SCAN single point with band energies (11 atoms, 196 k-points, bands at 4 k-points): 7 s on 4 vCPUs (AMD EPYC).", "Our DFT code, r²SCAN DFPT Γ-point phonons, permittivity and Born charges with their ground state (11 atoms, 108 k-points, further k-points of its own for the field's response): 48 s on 4 vCPUs (Intel Xeon 6975P-C).", "pydefect, finite-size charge corrections, 16 runs: 1 to 3 s each on 4 vCPUs (AMD EPYC), summing to 38 s.", "Its runs, timed or not, include those on the perfect crystal, and the semilocal search for the defect's structures."]}}